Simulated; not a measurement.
{"formula": "PtGaSn", "space_group": "F-43m", "property": "optical response and colour of a metal", "method": {"name": "r²SCAN", "program": "dft", "known_error": "In our tests on 21 metals, its reflectance near 633 nm missed the measured one by 4 percentage points in the median, but by 19 to 28 in copper, TiN and AuAl₂, and in an earlier test by 38 in VN."}, "notes": ["The spectrum is that of independent particles, without local fields or spin–orbit coupling. The free electrons' damping isn't calculated, but taken as 0.1 eV. The transitions between bands are smeared by 0.1 eV, and their lifetimes, which would smooth peaks and dips, are left out.", "A reflectance is a flat surface's at normal incidence, and the colour is that of its mirror reflection in daylight. They and ε are means over polarisations. The film is free-standing and has that mean ε, and the sunlight is AM1.5G. The sphere is far smaller than the wavelength, and a value for a range is a mean over photon energy. The dip is the lowest clear local minimum from 390 to 750 nm, and its place is only rough.", "The lowest plasmon is taken as the first energy at which ε₁ rises through zero with an ε₂ under 2, or under 5 if that zero is sharp. The strongest peak of energy loss can lie far higher. Over 8 eV ε₁ often grazes zero, so the plasmon can be many eV wide, and another zero could have counted. Its energy hasn't been tested against measurement."], "values": {"unscreened_plasma_energy_of_free_electrons_eV": 7.03, "lowest_plasmon_eV": 14.58, "interband_onset_eV": null, "reflectance_percent": {"450 nm": 55, "550 nm": 48, "633 nm": 53, "650 nm": 56}, "permittivity_at_633_nm": {"ε1": -3.8, "ε2": 13}, "dip_in_reflectance": {"wavelength_nm": 560, "reflectance_percent": 48}, "interband_ε2": {"0.5 eV": 33, "0.75 eV": 22, "1 eV": 17, "1.25 eV": 15, "1.5 eV": 14, "2 eV": 12, "3 eV": 14, "5 eV": 5.9}, "plasmonic_quality_−ε1/ε2_at_633_nm": 0.3, "colour_CIELAB": {"L*": 76, "a*": 3, "b*": -4, "C*": 5}, "sunlight_absorbed_by_an_opaque_piece_percent": 34, "daylight_through_a_10_nm_film_percent": 29, "absorption_of_a_small_sphere_in_water_um2_per_um3": {"400 to 700 nm": 17, "700 to 1350 nm": 5.6}, "mean_interband_ε2_from_800_to_2500_nm": 19}, "structure": {"cell": {"a": 6.213}, "sites": [["Pt", "4a", 0, 0, 0], ["Ga", "4c", 0.25, 0.25, 0.25], ["Sn", "4d", 0.75, 0.75, 0.75]], "relaxed_in": "r²SCAN", "starting_structure": "a calculated one from the Open Quantum Materials Database"}, "ground_state": {"method": "r²SCAN", "program": "dft", "energy_above_hull_meV_per_atom": 0, "magnetic_order": "none"}, "notes_on_the_results": {"notes": ["The mean ε₁ first rises through zero at 2.21 eV, but with an ε₂ of 14 that is too damped to count as a plasmon. The lowest zero that is sharp, or has little loss, is the plasmon at 14.58 eV.", "Up to 8 eV, the mean ε₂ of the transitions between bands has local peaks of 17 at 2.5 eV and 8.5 at 6.9 eV. It is already over 1 at 0.3 eV, the lowest energy that is looked at, so no onset is given. A clear window, in which it stays under 1 just above the plasmon, is looked for only where the plasmon lies under 5 eV.", "Between 0.5 and 5 eV, a small sphere of it in water absorbs with its most prominent peak at 4.38 eV, where its cross-section for each volume is 92 μm² per μm³ and ε is −2.7 + 5.0i. The sphere's plasmon needs ε₁ near −3.5 and a small ε₂."]}, "run_times": {"this_property": ["r²SCAN single point with independent-particle optics (3 atoms, 1,024 k-points, 23 empty bands, k·p interpolation between the k-points): 44 s on 4 vCPUs (AMD EPYC)."]}}